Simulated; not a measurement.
{"formula": "CaNiP2O7", "space_group": "P-1", "property": "phonon spectrum", "method": {"name": "harmonic phonons by finite displacements in r²SCAN+U", "program": "The DFT code for the forces and phonopy 4.13 for the interpolation, with our own scripts for the force constants and sums", "known_error": "In our tests of r²SCAN on magnetic insulators, mostly with a U, the highest optical frequency at Γ, without any longitudinal shift, was typically 1% from the measured one and at worst 35% (17 crystals), and the entropy, which lacks the spins' part, up to 22% too low (4)."}, "notes": ["The force constants are from frozen waves at 8 distinct wavevectors, on a superlattice that is at least 12 Å across.", "The LO–TO splitting is from Born charges and ε∞ found by perturbation theory with PBEsol+U, on the crystal as relaxed in PBEsol+U, with a U of 6.2 eV on Ni, so the longitudinal modes and the highest frequency are less sure than the rest.", "The optical frequencies at Γ are without the shift of the longitudinal modes.", "The sums over the modes are given whether or not the crystal survives to each temperature, and leave out anharmonicity, thermal expansion and the spins' part.", "An instability between the calculated wavevectors could be missed, as could a weak one to a uniform strain.", "The Debye temperature is that of a Debye spectrum with the same mean frequency, and can lie far from the usual one, which rests on the sound waves.", "The dispersion's lines are in the reciprocal axes of the conventional cell, and run from Γ up to the wave that doubles the primitive cell. A point with * is interpolated, which is least sure for the lowest branches, and can make a real mode imaginary. At ζ = 0 the longitudinal modes have their shift for that direction.", "Wavevectors q are in the reciprocal axes of the conventional cell.", "The remaining notes are on the crystal's structure and ground state.", "In our tests on oxides of divalent Mn or Ni, the gap in r²SCAN with a U was mostly too narrow, by up to 1.8 eV.", "r²SCAN+U can choose the wrong magnetic order, or give one to a crystal that really has none."], "structure": {"cell": {"a": 6.4, "b": 6.512, "c": 6.576, "alpha": 66.28, "beta": 87.6, "gamma": 82.68}, "sites": [["Ca", "2i", 0.1358, 0.2341, 0.3149], ["Ni", "2i", 0.3532, 0.4003, 0.7215], ["P", "2i", 0.1412, 0.7316, 0.2483], ["P", "2i", 0.3738, 0.8605, 0.8286], ["O", "2i", 0.0303, 0.3923, 0.7901], ["O", "2i", 0.0644, 0.8833, 0.3636], ["O", "2i", 0.2228, 0.8953, 0.0176], ["O", "2i", 0.2715, 0.7056, 0.7535], ["O", "2i", 0.3277, 0.5511, 0.3658], ["O", "2i", 0.3776, 0.1012, 0.656], ["O", "2i", 0.4113, 0.246, 0.0609]], "relaxed_in": "r²SCAN+U (U = 2.4 eV on Ni)", "starting_structure": "a measured one from the Crystallography Open Database"}, "values": {"has_imaginary_modes": false, "highest_frequency_cm-1": 1238, "optical_frequencies_at_gamma_cm-1": [84, 109, 117, 127, 129, 138, 160, 165, 174, 186, 187, 192, 207, 207, 209, 221, 226, 247, 250, 257, 258, 261, 269, 271, 280, 323, 331, 355, 361, 372, 386, 408, 416, 426, 441, 485, 490, 520, 536, 543, 544, 544, 558, 563, 583, 608, 616, 737, 757, 936, 938, 995, 1031, 1039, 1042, 1057, 1059, 1083, 1104, 1132, 1134, 1176, 1193], "highest_longitudinal_frequency_at_gamma_cm-1": 1237, "frequencies_at_zone_boundary_cm-1": {"q = (0, 1/2, 1/2)": [46, 89, 110, 119, 121, 143, 151, 154, 163, 169, 171, 174, 185, 198, 205, 208, 212, 221, 223, 230, 231, 235, 243, 257, 260, 275, 290, 293, 297, 309, 342, 351, 363, 383, 419, 420, 437, 442, 494, 496, 517, 526, 536, 544, 561, 575, 575, 587, 610, 612, 747, 755, 935, 945, 999, 1026, 1043, 1051, 1059, 1062, 1084, 1089, 1142, 1161, 1197, 1236], "q = (0, 0, 1/2)": [75, 83, 90, 99, 122, 125, 137, 139, 142, 158, 161, 173, 178, 186, 192, 196, 203, 213, 231, 237, 243, 243, 250, 254, 257, 258, 271, 277, 326, 330, 349, 352, 380, 391, 412, 428, 438, 443, 485, 494, 514, 529, 542, 547, 551, 561, 584, 589, 617, 618, 744, 753, 945, 973, 1002, 1011, 1042, 1056, 1060, 1063, 1088, 1122, 1132, 1156, 1183, 1200], "q = (1/2, 0, 0)": [77, 81, 89, 100, 106, 121, 125, 148, 154, 164, 166, 173, 176, 180, 186, 189, 201, 215, 218, 228, 235, 243, 248, 267, 273, 280, 281, 284, 328, 332, 353, 368, 376, 384, 416, 417, 428, 432, 483, 492, 525, 527, 538, 549, 549, 565, 590, 590, 613, 614, 738, 756, 936, 943, 1013, 1021, 1040, 1046, 1055, 1082, 1109, 1123, 1131, 1162, 1178, 1195], "q = (0, 1/2, 0)": [78, 83, 88, 98, 103, 131, 134, 157, 162, 164, 166, 179, 185, 191, 202, 211, 216, 223, 233, 235, 243, 248, 255, 257, 271, 274, 277, 285, 300, 305, 346, 363, 377, 391, 412, 418, 425, 431, 490, 498, 523, 536, 542, 543, 554, 559, 570, 578, 610, 621, 749, 751, 947, 948, 1003, 1010, 1040, 1045, 1062, 1068, 1078, 1089, 1155, 1158, 1212, 1225], "q = (1/2, 1/2, 0)": [79, 82, 109, 120, 132, 136, 140, 152, 155, 162, 165, 183, 188, 196, 196, 208, 215, 219, 228, 228, 233, 234, 251, 255, 260, 267, 287, 291, 308, 317, 358, 360, 387, 388, 413, 415, 427, 431, 485, 488, 521, 529, 542, 544, 552, 565, 571, 589, 615, 617, 744, 754, 946, 955, 992, 1021, 1042, 1042, 1058, 1059, 1080, 1095, 1164, 1178, 1195, 1211], "q = (1/2, 0, 1/2)": [82, 85, 96, 98, 107, 115, 132, 133, 150, 152, 153, 172, 172, 202, 204, 209, 219, 219, 223, 233, 235, 241, 248, 249, 252, 267, 276, 282, 321, 334, 349, 359, 383, 390, 407, 431, 437, 439, 482, 496, 520, 521, 541, 542, 559, 565, 570, 582, 617, 625, 739, 757, 954, 957, 993, 1022, 1043, 1047, 1058, 1078, 1095, 1118, 1132, 1161, 1179, 1199], "q = (1/2, 1/2, 1/2)": [86, 95, 102, 105, 118, 135, 136, 148, 151, 162, 167, 178, 186, 190, 200, 202, 217, 218, 221, 233, 243, 249, 254, 262, 264, 272, 282, 296, 301, 306, 351, 357, 365, 386, 412, 425, 441, 447, 488, 496, 520, 523, 537, 544, 550, 564, 578, 580, 616, 618, 736, 762, 940, 942, 1011, 1022, 1044, 1053, 1054, 1060, 1080, 1091, 1146, 1171, 1185, 1232]}, "dispersion_cm-1": {"(ζ, 0, 0)": {"ζ = 0": [0, 0, 0, 84, 109, 120, 127, 138, 139, 160, 168, 174, 187, 190, 192, 207, 208, 209, 221, 229, 250, 252, 258, 261, 269, 270, 280, 294, 331, 336, 355, 361, 372, 386, 408, 417, 426, 441, 485, 490, 520, 537, 544, 544, 552, 563, 583, 586, 609, 616, 738, 757, 937, 938, 1013, 1031, 1039, 1044, 1059, 1083, 1101, 1118, 1132, 1150, 1189, 1193], "ζ = 1/4*": [45, 57, 77, 93, 104, 118, 129, 141, 145, 162, 165, 173, 181, 185, 189, 198, 201, 213, 228, 233, 236, 249, 251, 263, 269, 278, 281, 290, 330, 332, 356, 365, 373, 385, 411, 417, 427, 437, 483, 491, 521, 535, 539, 543, 554, 564, 587, 588, 611, 615, 738, 757, 936, 941, 1013, 1027, 1039, 1045, 1056, 1083, 1107, 1120, 1131, 1156, 1184, 1194], "ζ = 1/2": [77, 81, 89, 100, 106, 121, 125, 148, 154, 164, 166, 173, 176, 180, 186, 189, 201, 215, 218, 228, 235, 243, 248, 267, 273, 280, 281, 284, 328, 332, 353, 368, 376, 384, 416, 417, 428, 432, 483, 492, 525, 527, 538, 549, 549, 565, 590, 590, 613, 614, 738, 756, 936, 943, 1013, 1021, 1040, 1046, 1055, 1082, 1109, 1123, 1131, 1162, 1178, 1195]}, "(0, ζ, 0)": {"ζ = 0": [0, 0, 0, 84, 109, 123, 127, 130, 138, 160, 165, 174, 187, 188, 192, 207, 209, 209, 221, 240, 250, 253, 257, 258, 261, 271, 277, 280, 331, 348, 355, 366, 372, 386, 408, 422, 426, 441, 485, 499, 520, 539, 544, 544, 550, 559, 563, 583, 613, 616, 742, 757, 938, 945, 1000, 1031, 1039, 1043, 1057, 1059, 1083, 1120, 1132, 1164, 1193, 1223], "ζ = 1/4*": [45, 57, 86, 97, 109, 114, 129, 144, 147, 166, 169, 177, 181, 185, 195, 206, 217, 218, 227, 237, 241, 254, 255, 259, 262, 267, 277, 282, 319, 337, 350, 364, 375, 387, 410, 420, 425, 437, 487, 498, 521, 537, 543, 544, 551, 563, 564, 581, 611, 619, 745, 755, 942, 946, 999, 1022, 1040, 1044, 1059, 1065, 1080, 1101, 1148, 1159, 1203, 1224], "ζ = 1/2": [78, 83, 88, 98, 103, 131, 134, 157, 162, 164, 166, 179, 185, 191, 202, 211, 216, 223, 233, 235, 243, 248, 255, 257, 271, 274, 277, 285, 300, 305, 346, 363, 377, 391, 412, 418, 425, 431, 490, 498, 523, 536, 542, 543, 554, 559, 570, 578, 610, 621, 749, 751, 947, 948, 1003, 1010, 1040, 1045, 1062, 1068, 1078, 1089, 1155, 1158, 1212, 1225]}, "(0, 0, ζ)": {"ζ = 0": [0, 0, 0, 84, 109, 123, 127, 138, 144, 160, 167, 174, 187, 188, 192, 207, 209, 216, 221, 228, 247, 250, 258, 261, 265, 269, 280, 288, 325, 331, 355, 362, 374, 386, 408, 416, 426, 442, 485, 491, 520, 541, 544, 545, 558, 563, 583, 595, 612, 616, 737, 757, 938, 966, 995, 1031, 1039, 1056, 1059, 1068, 1083, 1123, 1132, 1154, 1185, 1193], "ζ = 1/4*": [39, 59, 68, 100, 108, 125, 134, 137, 145, 155, 163, 171, 178, 189, 198, 204, 210, 214, 225, 233, 235, 249, 251, 258, 263, 265, 276, 288, 325, 331, 352, 357, 372, 392, 409, 424, 432, 442, 487, 490, 517, 536, 542, 547, 556, 561, 583, 593, 614, 618, 741, 755, 941, 970, 997, 1022, 1040, 1056, 1060, 1066, 1086, 1123, 1132, 1155, 1184, 1197], "ζ = 1/2": [75, 83, 90, 99, 122, 125, 137, 139, 142, 158, 161, 173, 178, 186, 192, 196, 203, 213, 231, 237, 243, 243, 250, 254, 257, 258, 271, 277, 326, 330, 349, 352, 380, 391, 412, 428, 438, 443, 485, 494, 514, 529, 542, 547, 551, 561, 584, 589, 617, 618, 744, 753, 945, 973, 1002, 1011, 1042, 1056, 1060, 1063, 1088, 1122, 1132, 1156, 1183, 1200]}}, "density_of_states": {"bin_width_cm-1": 100, "percent_of_modes": [4, 18, 20, 9, 9, 12, 3, 3, 0, 4, 10, 6, 1]}, "mean_frequency_cm-1": 489, "mean_frequency_by_element_cm-1": {"Ca": 201, "Ni": 199, "P": 648, "O": 525}, "debye_temperature_of_the_mean_frequency_K": 937, "widest_gap_cm-1": 172, "branch_groups": [{"branches": 34, "range_cm-1": [0, 394], "kinetic_energy_percent": {"O": 54, "Ni": 17, "Ca": 17, "P": 12}}, {"branches": 4, "range_cm-1": [407, 447], "kinetic_energy_percent": {"O": 90}}, {"branches": 2, "range_cm-1": [481, 499], "kinetic_energy_percent": {"O": 87, "P": 12}}, {"branches": 10, "range_cm-1": [514, 625], "kinetic_energy_percent": {"O": 76, "P": 23}}, {"branches": 2, "range_cm-1": [735, 762], "kinetic_energy_percent": {"O": 52, "P": 47}}, {"branches": 2, "range_cm-1": [934, 975], "kinetic_energy_percent": {"O": 83, "P": 17}}, {"branches": 2, "range_cm-1": [991, 1031], "kinetic_energy_percent": {"O": 75, "P": 25}}, {"branches": 10, "range_cm-1": [1039, 1238], "kinetic_energy_percent": {"O": 65, "P": 35}}], "zero_point_energy_meV_per_atom": 90.9, "vibrational_free_energy_meV_per_atom": {"50 K": 91, "100 K": 90, "200 K": 82, "298 K": 69, "600 K": -5, "1000 K": -153}, "vibrational_entropy_J_per_K_mol_atoms": {"50 K": 0.9, "100 K": 3.7, "200 K": 10.4, "298 K": 16.2, "600 K": 29.7, "1000 K": 41.2}, "isochoric_heat_capacity_J_per_K_mol_atoms": {"50 K": 2.2, "100 K": 6.6, "200 K": 12.8, "298 K": 16.4, "600 K": 21.5, "1000 K": 23.5}, "isochoric_specific_heat_at_298_K_J_per_g_K": 0.661, "mean_on_site_force_constant_N_per_m": {"Ca": 122, "Ni": 159, "P": 1031, "O": 365}, "rms_displacement_along_one_axis_at_298_K_Å": {"Ca": 0.103, "Ni": 0.075, "P": 0.067, "O": 0.09}, "rms_displacement_along_one_axis_at_0_K_Å": {"Ca": 0.053, "Ni": 0.041, "P": 0.039, "O": 0.057}, "rms_displacement_by_axis_at_298_K_Å": {"Ca": {"a": 0.109, "b": 0.081, "c": 0.115}, "Ni": {"a": 0.071, "b": 0.078, "c": 0.076}, "P": {"a": 0.067, "b": 0.065, "c": 0.071}, "O": {"a": 0.089, "b": 0.087, "c": 0.096}}}, "ground_state": {"method": "r²SCAN+U", "program": "dft", "energy_above_hull_meV_per_atom": 5, "magnetic_order": "antiferromagnetic"}, "notes_on_the_results": {"notes": ["The zone's boundary is listed only where a wave doubles the cell. The softest mode there has 39% of its kinetic energy on O, 31% on Ca, 16% on Ni and 14% on P.", "The forces are those of its calculated antiferromagnetic order at 0 K."]}, "run_times": {"this_property": ["r²SCAN+U single point, 298 runs (spin-polarised): from 23 s (44 atoms, 32 k-points) to 2.9 min (88 atoms, 16 k-points) on 16 vCPUs, summing to 4.6 h.", "PBEsol+U single point, 2 runs (44 atoms, spin-polarised): 14 s (24 k-points) and 34 s (96 k-points) on 16 vCPUs (AMD EPYC).", "PBEsol+U relaxation (44 atoms, 24 k-points, spin-polarised, 8 steps): 35 s on 16 vCPUs (AMD EPYC).", "PBEsol+U single point with band energies, 2 runs (44 atoms, 96 k-points, spin-polarised): 75 s (bands at 68 k-points) and 3.4 min (bands at 91 k-points) on 16 vCPUs.", "PBEsol+U DFPT permittivity and Born charges with their ground state (44 atoms, 24 k-points, spin-polarised): 11 min on 16 vCPUs (AMD EPYC).", "phonopy, phonon spectrum and thermal properties from given force constants (22 atoms): 10 s on 4 vCPUs (AMD EPYC).", "phonopy, phonon density of states from given force constants (22 atoms): 5 s on 4 vCPUs (AMD EPYC).", "phonopy, phonon dispersion from given force constants (22 atoms): 2 s on 4 vCPUs (AMD EPYC).", "Together these used 78 vCPU-hours."]}}